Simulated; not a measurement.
{"formula": "ScP2O7", "space_group": "P2_1", "property": "electric field gradients and quadrupole couplings", "method": {"name": "r²SCAN", "program": "dft", "known_error": "In our tests on 74 crystals, none a known magnet or with a U, 83 quadrupole couplings lay typically 10% from the measured ones, but small ones can be far off, and in four salts with nearly degenerate d orbitals Fe's Mössbauer splittings were mostly 1.6 to 3 times too large."}, "notes": ["The gradients are for atoms at rest. Vzz is the tensor's principal value of largest size. A coupling is the size of eQVzz/h, for the isotope's tabulated quadrupole moment Q (Stone, IAEA, INDC(NDS)-0833, 2021). A site's number counts its element's sites in the structure's order.", "The gradients are those of the magnetic state, whose order, uneven filling of the orbitals or slight distortion can give a site a gradient or an asymmetry that the structure's symmetry forbids. Where it makes a site's atoms differ, the largest is given. An NQR line leaves out the hyperfine field of that order, which would split it.", "The remaining notes are on the crystal's structure and ground state.", "By the formula's charges, its anions' p bands have holes, which r²SCAN tends to spread too far. A real crystal would probably trap those, on single anions or between two, and so have a wider gap.", "r²SCAN can choose the wrong magnetic order, or give one to a crystal that really has none."], "caution": "Some of these results are doubtful; see the notes after them.", "structure": {"cell": {"a": 5.149, "b": 8.456, "c": 7.112, "beta": 105.42}, "sites": [["Sc", "2a", 0.2062, 0, 0.2306], ["P", "2a", 0.2616, 0.2607, 0.6166], ["P", "2a", 0.3839, 0.6837, 0.0069], ["O", "2a", 0.0312, 0.3274, 0.6885], ["O", "2a", 0.1538, 0.5654, 0.9674], ["O", "2a", 0.1629, 0.1608, 0.4375], ["O", "2a", 0.2809, 0.8502, 0.0133], ["O", "2a", 0.4289, 0.1419, 0.7806], ["O", "2a", 0.4498, 0.1623, 0.1374], ["O", "2a", 0.4488, 0.3937, 0.5932]], "relaxed_in": "r²SCAN", "starting_structure": "a calculated one from the Alexandria database"}, "values": {"sites": {"Sc": {"Vzz_1e21_V_per_m2": -1.16, "asymmetry": 0.88, "Vzz_axis": "at 64° to its shortest bond (to O)", "isotope": "45Sc", "quadrupole_coupling_size_MHz": 6.15, "highest_NQR_line_MHz": 1.21}, "P1": {"Vzz_1e21_V_per_m2": 4.93, "asymmetry": 0.37}, "P2": {"Vzz_1e21_V_per_m2": 4.84, "asymmetry": 0.41}, "O1": {"Vzz_1e21_V_per_m2": -7.95, "asymmetry": 0.67, "isotope": "17O", "quadrupole_coupling_size_MHz": 4.92, "highest_NQR_line_MHz": 1.38}, "O2": {"Vzz_1e21_V_per_m2": -8.09, "asymmetry": 0.47, "isotope": "17O", "quadrupole_coupling_size_MHz": 5.01, "highest_NQR_line_MHz": 1.45}, "O3": {"Vzz_1e21_V_per_m2": 7.76, "asymmetry": 0.59, "isotope": "17O", "quadrupole_coupling_size_MHz": 4.8, "highest_NQR_line_MHz": 1.36}, "O4": {"Vzz_1e21_V_per_m2": 6.66, "asymmetry": 0.94, "isotope": "17O", "quadrupole_coupling_size_MHz": 4.12, "highest_NQR_line_MHz": 1.1}, "O5": {"Vzz_1e21_V_per_m2": 13.1, "asymmetry": 0.45, "isotope": "17O", "quadrupole_coupling_size_MHz": 8.09, "highest_NQR_line_MHz": 2.34}, "O6": {"Vzz_1e21_V_per_m2": -7.06, "asymmetry": 0.86, "isotope": "17O", "quadrupole_coupling_size_MHz": 4.37, "highest_NQR_line_MHz": 1.18}, "O7": {"Vzz_1e21_V_per_m2": -6.84, "asymmetry": 0.91, "isotope": "17O", "quadrupole_coupling_size_MHz": 4.24, "highest_NQR_line_MHz": 1.14}}}, "ground_state": {"method": "r²SCAN", "program": "dft", "energy_above_hull_meV_per_atom": 125, "magnetic_order": "ferromagnetic", "kind_of_order_is_decided_in_this_method": false}, "notes_on_the_results": {"notes": ["Where the asymmetry is near 1, Vzz's sign and axis say little.", "The remaining notes are on the crystal's structure and ground state.", "The magnetic order is undecided, since the lowest states are too close to rank with confidence."]}, "run_times": {"this_property": ["r²SCAN single point with electric field gradients (20 atoms, 120 k-points, spin-polarised): 39 s on 16 vCPUs (AMD EPYC)."]}}